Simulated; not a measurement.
{"material": "amorphous Hf₆₀Sr₃₅Sc₅ oxide", "nominal_atomic_percent": {"Hf": 22.86, "O": 61.9, "Sc": 1.9, "Sr": 13.33}, "how_its_cells_were_made": "The learned potential PET-MAD-S 1.6 cooled 6 melts of about 101 atoms (starting temperature 4300 to 4500 K) at 94 to 99 K/ps, with its pressure corrected to DFT's, to 45% of their starting temperature, and then to 300 K in a few ps. VASP, in r²SCAN+rVV10 without spin, then relaxed each glass's atoms and volume at 0 K. Springs kept the hot anions from pairing. So fast a quench leaves more disorder than a real glass has, and the composition may really crystallise or unmix.", "cell": "Number 2 of 6. One cell's values scatter about the glass's.", "atoms_in_the_cell": {"Hf": 23, "O": 63, "Sc": 2, "Sr": 14}, "structure": {"method": "A learned potential's quench, last relaxed in r²SCAN+rVV10 by our DFT code.", "cubic_cell_side_angstrom": 11.298, "positions_angstrom": {"Hf": [[3.7, 6.93, 0.01], [0.81, 10.31, 9.73], [7.77, 6.17, 9.01], [0.46, 2.18, 8.93], [9.2, 5.77, 1.42], [8.69, 3.31, 10.53], [2.69, 1.97, 11.27], [11.05, 2.67, 4.96], [9.02, 0.25, 9.65], [5.49, 1.99, 5.31], [10.48, 4.81, 7.32], [2.7, 2.06, 3.34], [0.16, 6.97, 9.71], [8.68, 9.17, 0.52], [5.75, 4.46, 10.78], [3.28, 10.31, 1.02], [8.78, 9.24, 3.7], [4.32, 5.14, 5.67], [5.94, 10.99, 3.11], [6.92, 9.28, 9.01], [3.51, 10.78, 7.59], [0.53, 5.88, 4.47], [0.66, 8.09, 1.86]], "O": [[10.09, 9.8, 5.07], [1.02, 3.65, 3.62], [10.75, 7.1, 0.28], [7.91, 4.86, 2.59], [11.18, 6.57, 6.27], [4.23, 0.76, 3.82], [0.75, 5.49, 8.46], [7.74, 7.96, 10.38], [5.07, 11.23, 1.33], [1.54, 3.33, 10.3], [7.72, 10.2, 2.01], [6.16, 3.89, 5.81], [4.12, 1.05, 6.49], [6.98, 4.21, 9.12], [7.92, 1.84, 9.13], [4.97, 5.59, 1.03], [7.37, 10.42, 4.58], [5.28, 10.07, 8.23], [5.17, 9.21, 3.5], [1.38, 9.45, 0.16], [2.21, 6.91, 10.01], [10.89, 6.08, 2.6], [4.36, 6.74, 6.77], [1.49, 1.43, 4.94], [7.99, 5.39, 11.0], [8.42, 5.13, 7.24], [8.45, 7.64, 1.86], [3.87, 3.25, 4.5], [7.47, 10.51, 10.58], [3.46, 0.24, 10.63], [3.12, 3.15, 1.65], [2.37, 9.67, 8.76], [4.39, 8.63, 0.57], [2.28, 6.75, 1.51], [9.71, 6.4, 8.85], [6.81, 1.46, 6.64], [9.28, 1.49, 0.02], [2.08, 1.12, 8.11], [9.42, 2.68, 6.4], [10.33, 4.59, 5.1], [6.6, 1.73, 3.62], [3.66, 3.82, 7.06], [4.34, 3.09, 10.45], [0.89, 0.95, 10.61], [5.31, 6.03, 4.1], [7.19, 7.69, 7.79], [0.01, 8.65, 8.72], [2.44, 5.78, 5.04], [10.18, 1.42, 3.73], [0.87, 7.82, 3.91], [6.89, 3.02, 0.42], [10.34, 9.37, 2.13], [10.12, 3.48, 9.06], [8.37, 10.23, 8.1], [10.72, 0.43, 8.56], [2.16, 9.49, 2.52], [9.97, 3.98, 0.75], [0.65, 3.16, 7.0], [3.06, 9.59, 6.09], [4.98, 6.1, 9.84], [10.13, 10.17, 10.78], [2.16, 0.8, 1.72], [8.05, 7.76, 4.74]], "Sc": [[2.56, 2.32, 6.53], [7.63, 3.1, 7.37]], "Sr": [[2.16, 7.6, 7.26], [9.57, 8.25, 6.9], [3.32, 7.71, 3.74], [6.17, 7.39, 2.26], [11.05, 0.32, 1.41], [2.99, 4.78, 8.97], [7.89, 5.41, 4.91], [5.81, 1.01, 10.57], [8.81, 0.36, 6.04], [8.49, 2.42, 2.33], [5.44, 3.95, 2.67], [5.84, 8.54, 5.83], [1.05, 4.56, 1.29], [1.14, 10.26, 4.61]]}}, "density": {"method": "The volume that VASP's r²SCAN+rVV10 gave after the learned potential's quench.", "known_error": "It was 4% from the measured density (root mean square) in 45 oxide glasses and dense films.", "g_per_cm3": 7.4}, "thermal_conductivity": {"method": "Calculated by the harmonic theory of Allen and Feldman, in r²SCAN+rVV10 without spin, by our plane-wave PAW DFT code. That relaxed the cell's atoms again at its volume, to 0.003 eV/Å, and found its force constants by perturbation theory, at 500 eV and Γ. They were interpolated to 4×4×4 wavevectors, with the long-ranged forces of the Born charges. A mode's diffusivity sums its couplings to the others by the heat flux, and we gave that sum's delta function a Gaussian's standard deviation of 0.95 meV, which is four spacings of the lower half of the modes. The modes have Bose–Einstein statistics, and the structure is frozen at every temperature. Anharmonicity, the long free paths of sound waves, any electrons' heat and a film's interfaces are left out.", "known_error": "It usually reads low, and it failed its check on films. For about 55 bulk oxide glasses at room temperature, it gave a median 0.8 of the measured value, and 0.65 to 1.1 for eight in ten. About a quarter of those were measured as diffusivities, which we multiplied by our own heat capacities. For 19 oxide and nitride films the median was 0.8 too, but that range was 0.5 to 1.6, and it predicted the changes between one laboratory's films no better than assuming none. In–Zn and In–Ga–Zn oxides read 0.45 to 0.75, and no oxide of Hf or Zr could be checked. Other temperatures are nearly unchecked, and the cold values can be much lower still, as Si₃N₄'s was at 100 K.", "at_300_k_w_per_m_k": 0.727, "along_x_y_and_z_at_300_k_w_per_m_k": [0.734, 0.766, 0.68], "by_temperature_w_per_m_k": {"100 K": 0.401, "150 K": 0.529, "200 K": 0.62, "250 K": 0.683, "300 K": 0.727, "400 K": 0.78, "500 K": 0.809, "600 K": 0.827}}, "dielectric_response": {"method": "Perturbation theory in r²SCAN+rVV10 by our DFT code, on a shifted 2×2×2 mesh, with the ions' part from the harmonic modes at Γ. One soft mode can dominate that part in a cell.", "known_error": "These weren't themselves checked against measurements. In 356 oxide cells both constants were a median 2% above those of a method in VASP, whose static constant erred by about 25% against measured oxides. That one was 1.6 to 1.8 times too high for five of nine films with much La or Zr, and only 0.4 to 0.6 of the four highest measured constants, those of Nb₂O₅, SrTa₂O₆, LaLuO₃ and a bismuth borate.", "electronic_dielectric_constant": 3.86, "static_dielectric_constant": 15.8, "mean_born_charges_e": {"Hf": 4.64, "O": -2.37, "Sc": 3.6, "Sr": 2.54}}, "run_times": ["r²SCAN+rVV10 relaxation, perturbation theory with a field and Allen–Feldman sums in our DFT code (102 atoms): 934 s on 16 vCPUs (AMD EPYC)."]}